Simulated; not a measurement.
{"step": "Si–Si + H₂O → Si–OH + H–Si", "site": "a vacancy of O", "place": "0.5 Å into the amorphous SiO₂ from interface 1, the upper (110) face of Si under SiO₂", "stack": "HfO₂/SiO₂ on Si(110)", "series": ["the reactions of one O vacancy (at O100, a vacancy of O) in a stack of HfO₂/SiO₂ on Si(110), by the reagent"], "model": "The clean cell has 290 atoms and is 10.9 × 11.5 Å in the plane. It repeats 15 Å of Si, 5 Å of amorphous SiO₂, 10 Å of amorphous HfO₂ and 5 Å of amorphous SiO₂, with no vacuum. The cell is a periodic stack of 15 Å of Si(110), at its own r²SCAN lattice in the plane, and 10 Å of amorphous HfO₂, of about 8.9 g/cm³, with 5 Å of amorphous SiO₂ between them on each side. The channel's two faces have 20 Si–O and 4 Si–H bonds. The film has just enough oxygen to close every shell. The learned potentials NEP89 and PET-MAD melted the film and cooled it over about 160 ps, with restraints that kept the faces' chosen bonds, the layers and a small dipole, and kept it from crystallising. It was chosen from several such quenches for a clean gap and a weak field in the channel, in r²SCAN. r²SCAN made and undid 24 defects in it, to let it settle, and relaxed its atoms and its period. A real interface has many local structures, and this is only one model.", "method": "Plane-wave PAW DFT in our DFT code, with waves that fade out about a cutoff of 510 eV and end at 561, the one k-point (¼, ¼, ¼) and 0.01 eV of Gaussian smearing. A model of springs sketched routes for this step, with its possible partners and the sides from which they meet. PET-MAD and another learned potential followed those, and proposed 2 routes. The meta-GGA r²SCAN took a single point at each one's top, and relaxed the ends of each, with all atoms free in a fixed lattice. It ran a climbing-image nudged elastic band of five inner images on 2 of them, and the one with about the lowest top is given, with a preference for the named bonds and for low ends. That path dipped under an end, so it was run again from the dip. The screened hybrid HSE06 then relaxed that route's ends and band again. The values in the double range-separated hybrid HISS are single points on HSE06's structures. The values in r²SCAN+rVV10 and the GGA RPBE are single points on r²SCAN's structures. The periodic images of each stage's fitted dipole are removed by this study's own model of layered dielectrics. Every functional's start, top and end were solved with a search for lower electronic states. This is one step at one site of one model, and another mechanism can be lower. The energies have no vibrations, tunnelling or temperature.", "known_errors": "Against 10 measured activation energies of H₂'s reaction with dangling bonds and of the H's loss, with zero-point terms, HSE06 was 0.35 eV off on average (16% of their size). That missed our marks, but beat predicting no change between like cases. The others' mean misses were: HISS 0.36 eV (17%), r²SCAN 0.39 eV (18%). At the Si and Ge of a channel, its barriers counted from H₂ in the gas were on average 0.33 eV too low (21%), and its energies to free an H atom 0.48 eV too high (18%). Some of the measured barriers count from H₂ dissolved in the oxide, which could move that first error by 0.1 eV (6%) either way. Those are all in Si, SiGe, SiC or SiO₂, and no other material's, passivant's or step's energy was checked. In 162 cases drawn at random, a wider search from another seed found a top over 0.1 eV lower in r²SCAN for 11, by up to 1.05 eV (65% of its barrier). In 124 cases, VASP's r²SCAN barrier on the same structures differed by 0.01 eV on average (0.9%). A site alone was relaxed once from the clean stack's structure, with no search for lower forms. ", "notes": ["In HSE06 the path passes a well of at least 0.86 eV, so it is more than one step, and only one of its tops was climbed.", "In r²SCAN the path passes a well of at least 0.77 eV, so it is more than one step, and only one of its tops was climbed."], "conventions": "The reaction energy is the end's less the start's. Each is this route's own local minimum, with the reactants or the products side by side, and their lowest form can lie well under it. Atoms keep their numbers in the clean stack, but for added ones and the site's own H, which follow those, and z runs across the layers. Each near atom is given in one periodic image, so a bond may cross the cell's edge. An IAO charge is an atom's charge in our DFT code's intrinsic atomic orbitals.", "bonds_in_HSE06": {"broken": ["Si88–Si175", "O291–H293"], "formed": ["Si88–H293", "Si175–O291", "O189–Hf278"]}, "barrier_eV": {"HSE06": 3.14, "HISS": 3.4, "r²SCAN": 3.01, "r²SCAN+rVV10": 3.01, "RPBE": 2.91}, "reverse_barrier_eV": {"HSE06": 3.77, "HISS": 4.13, "r²SCAN": 3.67, "r²SCAN+rVV10": 3.66, "RPBE": 3.33}, "reaction_energy_eV": {"HSE06": -0.63, "HISS": -0.73, "r²SCAN": -0.66, "r²SCAN+rVV10": -0.65, "RPBE": -0.42}, "eV over the neutral site alone and H₂O in the gas": {"start": {"HSE06": 0.08, "HISS": 0.0, "r²SCAN": -0.17, "r²SCAN+rVV10": -0.4, "RPBE": 0.57}, "top": {"HSE06": 3.22, "HISS": 3.39, "r²SCAN": 2.84, "r²SCAN+rVV10": 2.61, "RPBE": 3.48}, "end": {"HSE06": -0.55, "HISS": -0.74, "r²SCAN": -0.83, "r²SCAN+rVV10": -1.06, "RPBE": 0.15}}, "agreement_of_the_functionals": {"spread_of_the_barrier": "0.49 eV, or 16% of HSE06's barrier", "all_give_the_reaction_energy_one_sign": true}, "paths": {"HSE06": {"distance_along_it_angstrom": [0.0, 5.7, 10.24, 13.81, 18.17, 21.43, 24.9], "uncorrected_energy_eV": [0.0, 3.14, 0.1, 0.74, 0.96, 0.35, -0.62], "lengths_angstrom": {"Si88–Si175": [2.36, 2.39, 2.35, 3.35, 3.82, 3.21, 3.63], "Si88–H293": [5.53, 1.78, 1.49, 2.79, 3.1, 1.5, 1.46], "Si175–O291": [5.47, 3.32, 5.59, 5.19, 2.92, 1.62, 1.6], "O189–Hf278": [3.8, 3.71, 3.84, 3.8, 3.33, 2.58, 2.39], "O291–H293": [0.96, 1.37, 3.56, 5.12, 2.7, 2.24, 2.25]}}, "r²SCAN": {"distance_along_it_angstrom": [0.0, 3.42, 6.11, 10.49, 14.76, 18.77, 23.17], "uncorrected_energy_eV": [0.0, 1.12, 3.01, 0.41, 0.72, 1.18, -0.66], "lengths_angstrom": {"Si88–Si175": [2.36, 2.36, 2.39, 2.39, 3.53, 3.32, 3.61], "Si88–H293": [5.56, 3.57, 1.8, 1.5, 2.99, 2.62, 1.47], "Si175–O291": [5.44, 4.03, 3.35, 5.67, 4.54, 1.89, 1.6], "O189–Hf278": [3.82, 3.75, 3.72, 3.87, 3.84, 3.15, 2.38], "O291–H293": [0.97, 0.97, 1.37, 3.56, 4.72, 2.27, 2.28]}}}, "hydrogen's_vibrations_in_r²SCAN": {"moving_atoms_with_all_others_held": ["H293"], "harmonic_modes_per_cm": {"start": [483, 1140, 3631], "top": ["1155i", 823, 1435], "end": [627, 771, 2253]}, "zero_point_energy_to_add_eV": {"barrier": {"H": -0.186, "D": -0.131}, "reverse_barrier": {"H": -0.086, "D": -0.061}, "reaction_energy": {"H": -0.099, "D": -0.07}}}, "rates": {"about": "Estimates as (kT/h) exp(−barrier/kT), with any zero-point term above, and with no entropy or tunnelling. They are for atoms that already lie as at that end, so the supply of a reactant isn't in them. A barrier under 0.15 eV has none, nor has a path with no top between its ends, or an end that is held or that lies over a dip. The isotope ratio is from the harmonic partition functions of the modes above. An error of 0.1 eV is a factor of 18 at 125 °C, and of 6 at 400 °C.", "forward at 125 °C": {"log10_per_second": {"HSE06": -24.5, "HISS": -27.8, "r²SCAN": -22.8, "r²SCAN+rVV10": -22.8, "RPBE": -21.6}, "spread_in_decades": 6.2, "rate_over_that_with_D_for_every_moving_H": 5.4}, "forward at 400 °C": {"log10_per_second": {"HSE06": -9.0, "HISS": -10.9, "r²SCAN": -8.0, "r²SCAN+rVV10": -8.0, "RPBE": -7.2}, "spread_in_decades": 3.7, "rate_over_that_with_D_for_every_moving_H": 2.8}, "reverse at 125 °C": {"log10_per_second": {"HSE06": -33.7, "HISS": -38.3, "r²SCAN": -32.4, "r²SCAN+rVV10": -32.3, "RPBE": -28.1}, "spread_in_decades": 10.2, "rate_over_that_with_D_for_every_moving_H": 2.3}, "reverse at 400 °C": {"log10_per_second": {"HSE06": -14.4, "HISS": -17.1, "r²SCAN": -13.7, "r²SCAN+rVV10": -13.6, "RPBE": -11.1}, "spread_in_decades": 6.0, "rate_over_that_with_D_for_every_moving_H": 1.8}}, "electrons_in_HSE06": {"gap of Si, eV": 1.13, "start": {"iao_charges": {"O291": -0.8, "H292": 0.39, "H293": 0.38, "Si175": 1.44, "Si88": -0.17}}, "top": {"iao_charges": {"O291": -0.76, "H292": 0.37, "H293": 0.2, "Si175": 1.44, "Si88": -0.19}}, "end": {"iao_charges": {"O291": -0.86, "H292": 0.4, "H293": -0.09, "Si175": 1.8, "Si88": 0.02}}}, "ends_in_HSE06": {"start": [{"atom": "O291", "bonds_angstrom": {"H293": 0.962, "H292": 0.97}, "bond_angles_degrees": [103.5]}, {"atom": "H292", "bonds_angstrom": {"O291": 0.97}}, {"atom": "H293", "bonds_angstrom": {"O291": 0.962}}, {"atom": "Si175", "bonds_angstrom": {"O189": 1.6, "O209": 1.625, "O167": 1.635, "Si88": 2.362}, "bond_angles_degrees": [95.9, 103.3, 104.9, 108.8, 109.1, 133.0]}, {"atom": "Si88", "bonds_angstrom": {"Si73": 2.333, "Si93": 2.349, "Si175": 2.362, "Si95": 2.395}, "bond_angles_degrees": [103.0, 104.1, 105.0, 107.5, 116.3, 119.2]}], "end": [{"atom": "O291", "bonds_angstrom": {"H292": 0.985, "Si175": 1.597}, "bond_angles_degrees": [122.3]}, {"atom": "H292", "bonds_angstrom": {"O291": 0.985}}, {"atom": "H293", "bonds_angstrom": {"Si88": 1.465}}, {"atom": "Si175", "bonds_angstrom": {"O291": 1.597, "O167": 1.604, "O209": 1.614, "O189": 1.635}, "bond_angles_degrees": [102.5, 106.0, 107.9, 108.4, 110.5, 120.9]}, {"atom": "Si88", "bonds_angstrom": {"H293": 1.465, "Si73": 2.312, "Si93": 2.34, "Si95": 2.348}, "bond_angles_degrees": [88.5, 108.7, 111.3, 113.2, 114.2, 119.7]}]}, "near_atoms_in_HSE06_angstrom": {"start": {"H293": [-2.57, 1.94, 2.08], "O291": [-2.4, 2.32, 1.22], "Si93": [-1.2, 0.35, -0.95], "Si88": [0.36, -1.38, -1.21], "H292": [-3.29, 2.4, 0.83], "O189": [0.99, -0.33, 1.8], "Si175": [1.47, -1.53, 0.87], "O105": [-2.22, -0.25, 0.21], "O97": [0.75, 2.76, 0.58], "O209": [0.74, -2.9, 1.35], "O164": [0.02, 1.66, 2.92], "Si228": [0.96, 0.39, 3.23], "Si277": [-2.86, -1.02, 1.5], "Si95": [-0.97, -3.37, -1.26], "Si254": [0.41, 3.01, 2.13], "Si73": [1.63, -1.34, -3.17], "O167": [3.04, -1.73, 1.28], "O99": [3.72, 1.28, 0.01], "O107": [-1.71, -3.72, 0.18], "O217": [-0.81, 4.04, 2.39], "Si87": [4.3, 0.82, -1.51], "O286": [2.41, 0.76, 3.87], "O252": [-3.91, -0.13, 2.39], "Hf278": [-1.31, -1.92, 4.38], "Si125": [1.29, -4.41, 1.49], "H104": [-2.16, 4.72, -0.2], "Si212": [3.81, -3.1, 1.66], "Si136": [4.52, 2.54, 0.72], "Si78": [3.0, -3.25, -3.1], "O103": [-4.84, 2.47, 0.08], "O284": [-3.16, 1.67, 4.16], "O272": [2.79, -4.3, 2.06], "O163": [4.5, 2.43, 2.31], "Si142": [-3.94, 0.29, 3.97], "O101": [4.44, -3.55, 0.26], "Si206": [-1.73, 4.29, 3.65], "Si91": [-5.09, 2.59, -1.61], "O122": [-3.32, 4.38, 3.54]}, "top, those over 0.1 Å from the start": {"H293": [0.0, 0.0, 0.0], "O291": [-0.73, 0.82, 0.82], "Si93": [-1.45, 0.55, -0.76], "Si88": [0.33, -1.31, -1.16], "H292": [-0.99, 0.22, 1.53], "O189": [1.19, -0.47, 1.95], "Si175": [1.54, -1.61, 0.89], "O105": [-2.7, -0.29, 0.03], "O97": [0.78, 2.94, 0.48], "O164": [0.26, 1.69, 2.92], "Si228": [1.09, 0.38, 3.29], "Si277": [-3.09, -1.0, 1.47], "Si95": [-1.02, -3.28, -1.21], "O167": [3.12, -1.85, 1.18], "O107": [-1.76, -3.62, 0.22], "O217": [-1.0, 3.8, 2.28], "O286": [2.52, 0.72, 3.96], "O252": [-4.1, -0.12, 2.4], "Hf278": [-1.34, -1.86, 4.29], "Si212": [3.83, -3.24, 1.63], "O101": [4.4, -3.75, 0.22], "Si206": [-1.78, 4.2, 3.6]}, "end, those over 0.1 Å from the start": {"H293": [1.32, -1.49, -0.69], "O291": [1.65, -0.02, 0.99], "Si93": [-1.3, 0.37, -1.01], "Si88": [0.11, -1.42, -1.51], "H292": [2.46, 0.4, 0.63], "O189": [0.76, -1.11, 3.09], "Si175": [1.67, -1.42, 1.76], "O105": [-2.25, -0.04, 0.29], "O97": [0.65, 2.74, 0.47], "O209": [1.05, -2.75, 1.1], "O164": [0.04, 1.47, 2.74], "Si228": [0.85, 0.46, 3.66], "Si277": [-2.88, -0.93, 1.53], "Si95": [-1.12, -3.42, -1.37], "Si254": [0.32, 2.9, 2.03], "Si73": [1.47, -1.32, -3.38], "O167": [3.16, -1.76, 2.25], "O107": [-1.81, -3.71, 0.1], "O217": [-1.02, 3.79, 2.27], "O286": [2.38, 0.79, 4.01], "Hf278": [-1.13, -1.82, 4.37], "Si125": [1.36, -4.32, 1.35], "Si212": [3.87, -3.16, 1.84], "Si78": [2.88, -3.2, -3.15], "O272": [2.85, -4.42, 1.98], "O163": [4.49, 2.33, 2.32], "Si142": [-3.86, 0.33, 4.02], "O101": [4.15, -3.07, 0.27]}}, "other_routes_in_r²SCAN": ["Its top lies 0.13 eV under the given one's, and in it Si82–Si93 also breaks, Si82–Si88 also forms, Si93–O291 also forms, Si175–H293 also forms and Si88–H293 doesn't change as named."], "run_times": ["r²SCAN relaxation in our DFT code (290 atoms): 198 s on 16 vCPUs (AMD EPYC).", "r²SCAN single point with a search for lower states in our DFT code, 5 runs (289 to 292 atoms): 184 to 847 s each on 32 vCPUs (AMD EPYC, Intel Xeon).", "sketches of the reaction's routes from a model of springs: 4 s on 2 vCPUs (AMD EPYC).", "searches for saddles and their ends with a learned potential, and not DFT (292 atoms): 74 s on one shared H100.", "r²SCAN single point in our DFT code, 2 runs (292 atoms): 120 to 158 s each on 16 vCPUs (Intel Xeon, Intel Xeon 6975P-C).", "r²SCAN relaxation of a reaction's end in our DFT code, 7 runs (289 to 292 atoms): 143 to 422 s each on 16 vCPUs (AMD EPYC, AMD EPYC 9755, Intel Xeon).", "search of the reaction's routes with the learned potential PET-MAD (292 atoms): 1,282 s on 16 vCPUs (AMD EPYC).", "r²SCAN elastic band in our DFT code, 3 runs (292 atoms): 2,480 to 3,078 s each on 32 vCPUs (AMD EPYC 9755, Intel Xeon).", "HSE06 relaxation in our DFT code (290 atoms): 464 s on 32 vCPUs (AMD EPYC).", "HSE06 single point with a search for lower states in our DFT code (290 atoms): 86 s on one H200.", "HSE06 relaxation of a reaction's end in our DFT code, 3 runs (289 to 292 atoms): 464 to 984 s each on 32 vCPUs (AMD EPYC 9755, Intel Xeon).", "HSE06 elastic band in our DFT code (292 atoms): 283 s on one H100.", "HSE06 single point with a search for lower states in our DFT code, 3 runs (292 atoms): 70 to 73 s each on one H100.", "HSE06 single point with a search for lower states in our DFT code (289 atoms): 1,077 s on 60 vCPUs (AMD EPYC).", "HISS single point with a search for lower states in our DFT code, 3 runs (292 atoms): 91 to 95 s each on one H100.", "HISS single point with a search for lower states in our DFT code (290 atoms): 100 s on one H200.", "HISS single point with a search for lower states in our DFT code (289 atoms): 2,422 s on 60 vCPUs (Intel Xeon).", "RPBE single point with a search for lower states in our DFT code, 5 runs (289 to 292 atoms): 91 to 189 s each on 32 vCPUs (AMD EPYC, Intel Xeon).", "r²SCAN+rVV10 single point with a search for lower states in our DFT code, 5 runs (289 to 292 atoms): 112 to 269 s each on 32 vCPUs (AMD EPYC, Intel Xeon).", "r²SCAN displacements of hydrogen in our DFT code, 3 runs (292 atoms): 361 to 748 s each on 16 vCPUs (AMD EPYC, Intel Xeon)."]}